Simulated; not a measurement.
{"material": "P6₃/mmc ZrNi₃(0001) on Fd-3m YRh₂(111)", "family": "joints between two conductors", "design": {"substrate": "YRh2", "film": "ZrNi3", "fit": 1}, "method": "One abrupt interface between two stoichiometric slabs in vacuum, at 0 K, with the film strained to the substrate. Indices are on the axes of each space group's standard setting. Each crystal was relaxed beforehand in r²SCAN+rVV10 in VASP. The learned potential PET-MAD ranked its faces and endings, and with D3 chose the arrangement, and but for magnetic metals and some other magnets set the film's thinning and inner displacements and each slab's far face, which DFT holds as they are. r²SCAN+rVV10 in our DFT code (PAW, 480 eV, dipole correction) relaxed up to 6 Å on each side of the interface, and the same atoms of each slab alone, for up to three pairs of endings. The values are those of the pair with the highest work of separation less the cost of its two cuts, which is the potential's less what the bare slabs gain in DFT.", "check_against_measurements": {"summary": "The works were compared with published values for 30 pairs. The 6 pairs of solid elements, whose values rest on estimated surface energies, were 0.27 J/m² off (root mean square), but the 24 of a metal on a carbide, nitride or boride, mostly measured as liquid drops and then raised by 28% (the median by which the solid metals' calculated surface energies exceed their liquids' measured surface tensions), were 1.3 J/m² too high on average, and their differences hardly beat predicting none (1.15 against 1.26 J/m²). The work functions of 41 faces, nearly all of elements, were 0.31 eV off, and 0.11 eV too low on average. Works between other compounds, and the distance, are unchecked. About a fifth of the library was added after this comparison: most of its magnets, ordered alloys and semimetals, every crystal of over 24 atoms, and those with Pr, Nd or a noble gas.", "properties": {"work of separation": {"bar": "missed, with an error in a change of 1.18 J/m², against a bar of 0.45 and 1.44 for predicting no change", "least_change_taken_as_resolved": "1.45 J/m²"}, "contact potential": {"bar": "missed, with an error in a change of 0.41 eV, against a bar of 0.30 and 0.82 for predicting no change", "least_change_taken_as_resolved": "0.45 eV"}}}, "warnings": ["Nothing tests how far the two crystals would react in time, or whether this interface could be grown. Other faces, endings or oxygen contents can give very different values."], "substrate": {"formula": "YRh2", "space_group": "Fd-3m", "lattice_lengths_A": [7.482, 7.482, 7.482], "face": "(111)", "cells_in_the_ending": 1, "outer_planes_before_relaxing": "Rh, Y at 0.5 Å, Rh₃ at 2.2 Å", "on_the_relaxed_bare_face": "each element's outermost atom lies at a depth of 0.0 Å for Rh and 0.4 Å for Y", "bare_work_function_eV": 3.38}, "film": {"formula": "ZrNi3", "space_group": "P6_3/mmc", "lattice_lengths_A": [5.248, 5.248, 4.263], "face": "(0001)", "cells_in_the_ending": 1, "outer_planes_before_relaxing": "ZrNi₃, ZrNi₃ at 2.1 Å", "on_the_relaxed_bare_face": "each element's outermost atom lies at a depth of 0.0 Å for Zr and 0.0 Å for Ni", "note": "The lattice lengths are the unstrained crystal's, and the bare levels the strained film's.", "bare_work_function_eV": 4.71}, "fit": "1 cell of ZrNi₃(0001) on 1 of YRh₂(111), with [2-1-10] along [10-1], in 24.2 Å² and 42 atoms; the film is strained by +0.8% and +0.8% in the plane and −0.6% along its normal", "values": {"work_of_separation_J_per_m2": 3.88, "shortest_distance_across_A": 2.51, "contact_potential_eV": 1.33}, "standard_errors": {}, "definitions": {"work_of_separation_J_per_m2": "The energy to part the interface into two relaxed slabs, with the film still strained.", "shortest_distance_across_A": "The shortest distance between an atom of the substrate and one of the film.", "contact_potential_eV": "The film's work function less the substrate's, on the bare faces that join."}, "search": ["the learned potential PET-MAD, with D3's dispersion, relaxed 48 placings of 3 pairs of endings, and has a work of separation of 4.11 J/m² for this one", "YRh₂ ends, before relaxing and in one cell of its face, in Rh, Y at 0.5 Å, Rh₃ at 2.2 Å", "ZrNi₃ ends, before relaxing and in one cell of its face, in ZrNi₃, ZrNi₃ at 2.1 Å"], "other_endings": ["in the same DFT with YRh₂ ending in Y, Rh at 0.5 Å, Y at 1.1 Å, Rh₃ at 2.7 Å, which ranks 0.26 J/m² behind: contact potential +1.07 eV and work of separation 3.70 J/m², with a bare work function of 3.65 eV for YRh₂ and Ni–Y nearest across (its joined cell's furthest atom, of Ni, moved 0.27 Å)", "in the same DFT with YRh₂ ending in Y, Rh₃ at 1.6 Å, which ranks 1.17 J/m² behind: contact potential +2.28 eV and work of separation 2.71 J/m², with a bare work function of 2.44 eV for YRh₂ and Ni–Y nearest across (its joined cell's furthest atom, of Y, moved 0.61 Å)"], "bonding": "shortest distance across 2.51 Å (Ni–Rh, the film's atom first); contacts within 1.17 times their covalent radii and 0.7 Å of both atoms' shortest: Ni–Rh 12.4 per nm² at 2.51–2.52 Å, Ni–Y 12.4 per nm² at 2.82 Å", "structure": {"cell_A": [[5.29, 0.0, 0.0], [-2.645, 4.582, 0.0], [0.0, 0.0, 38.4]], "symbols": "Y Rh Rh Rh Y Rh Y Rh Rh Rh Y Rh Y Rh Rh Rh Y Rh Zr Ni Ni Ni Zr Ni Ni Ni Zr Ni Ni Ni Zr Ni Ni Ni Zr Ni Ni Ni Zr Ni Ni Ni", "substrate_atoms": 18, "positions_from_the_learned_potential_A": [[0.02, 3.05, 6.95], [4.0, 0.75, 8.35], [1.31, 0.74, 8.34], [2.65, 3.08, 8.34], [0.0, 3.06, 10.08], [2.65, 1.53, 10.42], [5.29, 0.0, 11.03], [1.32, 2.29, 12.65], [-1.32, 2.29, 12.65], [2.65, 0.0, 12.65], [-0.0, 0.01, 14.31], [-0.0, 3.06, 14.78], [2.64, 1.54, 15.35], [-1.31, 3.82, 16.97], [1.3, 3.82, 16.97], [-0.0, 1.56, 16.98], [2.64, 1.54, 18.59], [5.29, 0.0, 19.09], [-0.01, 0.01, 31.45], [2.64, 0.03, 31.43], [1.33, 2.29, 31.43], [3.94, 2.29, 31.43], [-0.01, 3.06, 29.36], [2.64, 2.97, 29.38], [3.88, 0.82, 29.38], [1.4, 0.82, 29.38], [5.28, 0.01, 27.27], [2.64, 0.13, 27.26], [1.42, 2.24, 27.26], [3.86, 2.24, 27.26], [-0.01, 3.07, 25.15], [2.64, 2.94, 25.15], [3.85, 0.84, 25.15], [1.42, 0.84, 25.15], [5.28, 0.01, 23.12], [2.64, 0.08, 23.01], [1.37, 2.27, 23.01], [3.91, 2.27, 23.01], [0.0, 3.07, 20.64], [2.64, 3.01, 21.02], [3.92, 0.81, 21.03], [1.36, 0.8, 21.02]], "relaxed_positions_A": [[0.02, 3.05, 6.95], [4.0, 0.75, 8.35], [1.31, 0.74, 8.34], [2.65, 3.08, 8.34], [0.0, 3.06, 10.08], [2.65, 1.53, 10.42], [5.29, 0.0, 11.03], [1.32, 2.29, 12.65], [-1.32, 2.29, 12.65], [2.65, 0.0, 12.65], [0.0, 0.0, 14.28], [-0.0, 3.06, 14.78], [2.65, 1.53, 15.37], [-1.32, 3.82, 16.93], [1.32, 3.81, 16.93], [0.01, 1.54, 16.93], [2.65, 1.53, 18.63], [5.28, 0.01, 19.04], [-0.0, 0.01, 31.47], [2.64, 0.03, 31.45], [1.33, 2.29, 31.45], [3.95, 2.29, 31.45], [-0.01, 3.07, 29.38], [2.64, 2.97, 29.4], [3.88, 0.82, 29.4], [1.4, 0.82, 29.4], [5.28, 0.01, 27.29], [2.64, 0.13, 27.28], [1.42, 2.24, 27.28], [3.86, 2.24, 27.28], [-0.0, 3.06, 25.17], [2.64, 2.94, 25.17], [3.86, 0.83, 25.17], [1.42, 0.83, 25.17], [5.28, 0.01, 23.16], [2.64, 0.08, 23.02], [1.38, 2.26, 23.02], [3.9, 2.26, 23.02], [-0.0, 3.06, 20.74], [2.64, 3.04, 21.02], [3.94, 0.78, 21.03], [1.34, 0.78, 21.02]], "largest_force_eV_per_A": 0.012}, "run_times": ["structure search with the learned potential PET-MAD and D3 (42 atoms): 141 s on 16 vCPUs (AMD EPYC).", "r²SCAN+rVV10 relaxation of a slab in our DFT code, 5 runs (18 to 42 atoms): 34 to 192 s each on 16 vCPUs (AMD EPYC, Intel Xeon).", "r²SCAN+rVV10 single point of a slab in our DFT code, 5 runs (18 to 42 atoms): 43 to 154 s each on 16 vCPUs (AMD EPYC, Intel Xeon).", "r²SCAN+rVV10 relaxation of a slab in our DFT code, 2 runs (18 atoms): 80 to 116 s each on 16 vCPUs (AMD EPYC, Intel Xeon).", "r²SCAN+rVV10 single point of a slab in our DFT code, 2 runs (18 atoms): 46 to 47 s each on 16 vCPUs (AMD EPYC)."]}